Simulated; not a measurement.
{"material": "amorphous SiO₂/largely crystalline HfO₂ with an oxide layer of 50% B and 50% Bi", "family": "dipole layers between amorphous silica and largely crystalline hafnia", "design": {"dopant": "Bi", "codopant": "B", "share": 50}, "added_cations_1e14_per_cm2": {"B": 3.63, "Bi": 3.63}, "method": "Learned potentials made this structure. NEP89 quenched the two films, and PET-MAD relaxed them, and then, with every mass set to 25 u, melted the middle of the stack at 5000 K, held it at 3200 K for 4.5 ps, cooled it to 1400 K in 9 ps and then to 100 K, and relaxed it. r²SCAN at 500 eV (PAW, Γ point, dipole correction) then relaxed it for up to 12 steps, towards 0.12 eV/Å. Atoms tagged 0 stayed where the potentials put them, and those tagged 2 moved as one body. The undoped stacks' and crystalline oxides' values were calculated beforehand in the DFT code, with the same PAW files. A threshold shift is the vacuum step of a blank, which is the same stack with a layer of HfO₂, less this stack's.", "check_against_measurements": "This method missed its check: for six elements, differences between mean shifts were 0.32 V off, where 0.25 was allowed and predicting no change gives 0.44. That supports a large change's direction, and not its size. The other quantities are unchecked. No measured shift was compared for B. No measured shift was compared for Bi.", "limits": "There is no silicon channel, gate metal or fixed charge, and the layer was put at the interface by hand. The potentials have no explicit long-range electrostatics. PET-MAD's energies favour large dipoles more than r²SCAN's do, so it probably exaggerates differences between layers. The slab's free faces can set its gap. The melt's height is fixed by an assumed volume for each oxide, which the added thickness mostly repeats.", "note": "This is one small glass. Its step scatters from glass to glass by 0.6 to 1.2 V, depending on the layer, so only the mean of many is a prediction. A state's shares are as the DFT code divides it among the atoms, and another division would give other shares.", "zero_of_the_shifts": "The blank only adds HfO₂ to HfO₂, which should shift nothing, yet its vacuum step lies 0.26 ± 0.05 V from that of the stack with no layer, for an unknown cause. So the zero of these shifts is unsure by about that much, and those from the blank were mostly more negative than the measured ones.", "threshold_shift_of_all_cells_V": {"mean": -0.601, "standard_error": 0.066, "cells": 128, "mean_from_the_stack_with_no_layer": -0.336}, "r2SCAN": {"vacuum_step_hafnia_less_silica_eV": 0.82, "slab_gap_eV": 3.355, "highest_filled_state_shares": {"O": 0.95, "Si": 0.0, "Hf": 0.04, "Bi": 0.01, "B": 0.0}, "lowest_empty_state_shares": {"O": 0.67, "Si": 0.3, "Hf": 0.0, "Bi": 0.03, "B": 0.0}, "threshold_shift_V": -2.446, "largest_force_left_eV_per_angstrom": 0.102, "dopants": {"B": {"effective_coordination_number": 3.18, "oxygen_bond_angstrom": 1.388, "share_of_its_oxygens_on_Si": 0.67, "share_of_its_oxygens_on_Hf": 0.17}, "Bi": {"effective_coordination_number": 3.13, "oxygen_bond_angstrom": 2.139, "share_of_its_oxygens_on_Si": 0.42, "share_of_its_oxygens_on_Hf": 0.42}}, "Si_O_Si_bridges": 38, "oxygens_on_one_Si": 19, "O_O_bonds": 0}, "structure_from_the_learned_potentials": {"cell_angstrom": [10.5, 10.5, 29.0], "elements": "O O O Si O Si Si Si O O O O O O Si O Si Si O O O O O O Si O Si O O Si Si Si O Si O O O Si Si O O O O O O O O Si O O O Si O Si O O O O O O Si O Si O Si O Si O Si O Si O O O O O O O Hf O O O O O O Hf Hf Hf O Hf O Hf O O Hf O O O O O O O O O O Hf O O Hf O O O O Hf O Hf Hf O O O O Hf O Hf O O Hf O O O Hf Hf O O Hf Hf Hf Hf O Hf Hf O O Hf Bi O Bi B O B O Bi B O O O O O O O Bi B O O", "tags": "10100011111111100111100011000101010111110011101110101110000000100111000011211211212212221111122212121121122211221111222221211221111121222221222111111111111111111111", "positions_angstrom": [[6.171, 3.837, 14.245], [4.009, 0.845, 5.761], [8.518, 5.994, 17.722], [4.506, 9.771, 5.876], [3.148, 3.468, 6.228], [2.521, 4.906, 6.824], [3.219, 5.179, 9.791], [9.508, 2.139, 9.714], [3.387, 4.214, 13.833], [9.805, 5.678, 10.622], [1.541, 4.314, 15.904], [9.171, 9.607, 12.668], [1.853, 5.64, 10.372], [7.096, 0.082, 11.603], [4.792, 4.614, 14.628], [4.399, 2.02, 8.121], [7.486, 9.611, 6.067], [4.868, 2.91, 9.352], [0.365, 6.022, 18.317], [2.65, 1.132, 10.935], [5.605, 1.962, 10.407], [7.993, 0.663, 5.926], [10.472, 0.589, 6.31], [8.596, 8.468, 5.653], [5.65, 0.401, 10.938], [7.389, 5.756, 9.911], [9.773, 7.464, 6.209], [3.448, 8.718, 5.164], [9.188, 4.302, 8.338], [1.522, 0.367, 14.508], [3.411, 1.947, 6.823], [8.729, 4.808, 9.831], [0.634, 7.739, 5.319], [1.946, 2.539, 10.769], [2.069, 1.305, 7.482], [8.13, 0.234, 14.57], [0.844, 6.53, 12.663], [8.623, 10.113, 11.242], [0.636, 6.483, 11.098], [8.59, 3.304, 10.428], [2.666, 6.396, 6.116], [0.243, 10.16, 8.706], [8.818, 9.003, 10.041], [3.343, 3.488, 10.048], [3.069, 2.702, 17.534], [9.349, 5.873, 6.136], [5.624, 9.874, 9.719], [8.728, 6.583, 16.152], [0.628, 7.896, 10.251], [8.902, 1.745, 8.204], [5.653, 4.278, 8.922], [9.834, 4.478, 6.85], [4.53, 5.878, 10.449], [1.768, 2.883, 16.549], [0.622, 2.623, 9.837], [1.863, 9.152, 7.005], [10.144, 7.732, 7.786], [6.03, 9.548, 5.294], [9.42, 3.087, 6.044], [0.948, 4.583, 6.998], [9.185, 1.55, 6.604], [3.348, 5.159, 8.182], [5.849, 5.895, 9.45], [7.209, 9.273, 7.63], [2.166, 7.961, 5.89], [3.188, 5.971, 18.113], [10.195, 8.673, 9.174], [4.754, 6.207, 14.328], [1.078, 0.036, 7.366], [4.611, 9.432, 7.473], [5.838, 8.989, 8.428], [5.655, 7.423, 8.816], [8.197, 7.653, 19.795], [2.914, 7.916, 19.749], [1.661, 4.303, 23.783], [3.835, 2.145, 12.837], [0.664, 0.872, 20.224], [4.1, 0.794, 23.833], [6.958, 2.709, 19.708], [9.842, 5.888, 15.205], [1.696, 2.556, 21.826], [4.517, 0.067, 12.023], [1.66, 0.803, 23.78], [6.913, 7.797, 23.784], [5.723, 4.452, 20.226], [5.538, 4.297, 22.31], [0.29, 4.299, 22.308], [8.206, 6.046, 23.408], [3.038, 4.166, 19.81], [4.536, 4.375, 18.294], [3.013, 0.551, 19.141], [1.861, 5.96, 19.645], [6.689, 3.987, 17.992], [4.103, 4.296, 23.834], [5.538, 0.795, 22.311], [9.351, 0.799, 23.836], [1.94, 9.538, 15.353], [1.698, 9.547, 21.826], [0.463, 7.839, 20.194], [9.354, 4.298, 23.833], [9.418, 0.921, 10.751], [8.36, 4.424, 19.89], [9.669, 2.55, 22.018], [0.664, 2.664, 17.817], [0.535, 4.103, 20.046], [8.204, 9.546, 23.409], [9.674, 9.551, 22.02], [4.421, 2.546, 22.02], [9.603, 4.19, 18.322], [3.34, 8.477, 16.874], [6.948, 6.048, 21.824], [9.672, 6.048, 22.014], [5.682, 7.76, 20.18], [6.934, 3.402, 16.136], [3.917, 0.157, 16.054], [7.068, 5.966, 19.584], [8.203, 2.548, 23.41], [4.423, 9.545, 22.018], [6.949, 9.542, 21.827], [6.913, 4.3, 23.78], [1.662, 7.796, 23.777], [4.589, 0.828, 17.864], [1.699, 6.044, 21.821], [9.719, 7.869, 18.493], [4.789, 4.255, 16.217], [4.423, 6.045, 22.017], [0.287, 0.801, 22.31], [5.086, 2.437, 18.869], [6.278, 0.764, 20.194], [8.691, 2.123, 18.818], [1.673, 9.607, 19.725], [1.873, 2.51, 19.62], [9.354, 7.796, 23.83], [0.479, 9.522, 18.141], [0.29, 7.797, 22.305], [5.541, 7.795, 22.31], [2.954, 6.045, 23.406], [2.953, 2.547, 23.409], [4.103, 7.795, 23.834], [6.904, 9.399, 19.731], [2.954, 9.544, 23.408], [6.946, 2.546, 21.827], [6.91, 0.796, 23.78], [4.358, 7.702, 18.393], [6.435, 7.274, 13.823], [2.374, 0.321, 13.165], [9.46, 0.696, 17.416], [9.208, 10.364, 13.855], [7.295, 6.333, 15.462], [3.04, 3.214, 12.986], [6.28, 1.502, 16.474], [5.952, 0.411, 14.509], [3.315, 0.887, 12.259], [10.433, 0.25, 14.302], [1.669, 1.711, 15.434], [8.854, 3.49, 16.509], [8.438, 9.769, 18.531], [5.453, 9.539, 18.272], [5.812, 8.89, 14.893], [1.885, 3.348, 12.184], [1.339, 6.142, 14.818], [3.101, 9.526, 16.084], [9.243, 8.067, 16.501], [5.672, 6.222, 18.141]]}, "structure_after_r2SCAN": {"cell_angstrom": [10.5, 10.5, 29.0], "elements": "O O O Si O Si Si Si O O O O O O Si O Si Si O O O O O O Si O Si O O Si Si Si O Si O O O Si Si O O O O O O O O Si O O O Si O Si O O O O O O Si O Si O Si O Si O Si O Si O O O O O O O Hf O O O O O O Hf Hf Hf O Hf O Hf O O Hf O O O O O O O O O O Hf O O Hf O O O O Hf O Hf Hf O O O O Hf O Hf O O Hf O O O Hf Hf O O Hf Hf Hf Hf O Hf Hf O O Hf Bi O Bi B O B O Bi B O O O O O O O Bi B O O", "tags": "10100011111111100111100011000101010111110011101110101110000000100111000011211211212212221111122212121121122211221111222221211221111121222221222111111111111111111111", "positions_angstrom": [[6.214, 3.776, 13.804], [4.009, 0.845, 5.761], [8.59, 6.014, 17.441], [4.506, 9.771, 5.876], [3.148, 3.468, 6.228], [2.521, 4.906, 6.824], [3.225, 5.191, 9.795], [9.508, 2.144, 9.707], [3.479, 4.302, 13.447], [9.816, 5.696, 10.628], [1.681, 4.344, 15.462], [9.109, 9.576, 12.647], [1.842, 5.65, 10.32], [7.099, 0.126, 11.558], [4.918, 4.689, 14.165], [4.399, 2.02, 8.121], [7.486, 9.611, 6.067], [4.866, 2.931, 9.34], [0.482, 6.181, 17.861], [2.682, 1.127, 10.733], [5.624, 1.995, 10.382], [7.993, 0.663, 5.926], [10.472, 0.589, 6.31], [8.596, 8.468, 5.653], [5.653, 0.432, 10.897], [7.399, 5.758, 9.892], [9.773, 7.464, 6.209], [3.448, 8.718, 5.164], [9.188, 4.302, 8.338], [1.541, 0.354, 14.299], [3.411, 1.947, 6.823], [8.746, 4.817, 9.843], [0.634, 7.739, 5.319], [1.929, 2.511, 10.661], [2.069, 1.305, 7.482], [8.178, 0.345, 14.532], [0.926, 6.597, 12.628], [8.616, 10.126, 11.222], [0.662, 6.504, 11.089], [8.605, 3.311, 10.431], [2.666, 6.396, 6.116], [0.243, 10.16, 8.706], [8.806, 9.012, 10.02], [3.352, 3.504, 10.016], [3.262, 2.79, 17.045], [9.349, 5.873, 6.136], [5.661, 9.908, 9.681], [8.795, 6.512, 15.864], [0.637, 7.907, 10.224], [8.902, 1.745, 8.204], [5.659, 4.29, 8.892], [9.834, 4.478, 6.85], [4.541, 5.874, 10.44], [1.891, 2.955, 16.182], [0.611, 2.621, 9.724], [1.863, 9.152, 7.005], [10.144, 7.732, 7.786], [6.03, 9.548, 5.294], [9.42, 3.087, 6.044], [0.948, 4.583, 6.998], [9.185, 1.55, 6.604], [3.348, 5.159, 8.182], [5.854, 5.893, 9.45], [7.209, 9.273, 7.63], [2.166, 7.961, 5.89], [3.284, 6.084, 17.742], [10.191, 8.678, 9.174], [4.982, 6.24, 13.689], [1.078, 0.036, 7.366], [4.611, 9.432, 7.473], [5.838, 8.989, 8.428], [5.655, 7.423, 8.816], [8.278, 7.802, 19.41], [2.975, 8.082, 19.287], [1.745, 4.438, 23.405], [3.746, 2.079, 12.752], [0.715, 1.001, 19.85], [4.184, 0.929, 23.454], [7.017, 2.838, 19.344], [9.958, 5.842, 14.978], [1.78, 2.691, 21.448], [4.485, 0.045, 11.91], [1.744, 0.938, 23.401], [6.997, 7.932, 23.405], [5.792, 4.599, 19.846], [5.622, 4.432, 21.931], [0.374, 4.434, 21.929], [8.29, 6.181, 23.029], [3.086, 4.287, 19.386], [4.628, 4.493, 17.885], [3.036, 0.705, 18.748], [1.925, 6.104, 19.241], [6.736, 4.036, 17.6], [4.187, 4.431, 23.455], [5.622, 0.93, 21.932], [9.435, 0.934, 23.457], [2.005, 9.55, 15.142], [1.782, 9.682, 21.447], [0.525, 7.961, 19.797], [9.438, 4.433, 23.455], [9.441, 0.924, 10.744], [8.412, 4.52, 19.56], [9.753, 2.685, 21.639], [0.819, 2.793, 17.468], [0.594, 4.252, 19.669], [8.288, 9.68, 23.03], [9.758, 9.686, 21.641], [4.505, 2.68, 21.642], [9.673, 4.249, 18.022], [3.609, 8.362, 16.301], [7.032, 6.183, 21.446], [9.756, 6.183, 21.636], [5.766, 7.884, 19.8], [7.03, 3.568, 15.727], [4.026, 0.163, 15.713], [7.154, 6.097, 19.259], [8.287, 2.682, 23.032], [4.507, 9.68, 21.639], [7.033, 9.677, 21.448], [6.997, 4.435, 23.402], [1.746, 7.931, 23.399], [4.667, 1.004, 17.532], [1.783, 6.179, 21.443], [9.775, 8.021, 18.098], [4.924, 4.501, 15.781], [4.507, 6.18, 21.639], [0.371, 0.936, 21.932], [5.1, 2.581, 18.598], [6.361, 0.89, 19.784], [8.786, 2.249, 18.493], [1.715, 9.743, 19.346], [1.968, 2.62, 19.292], [9.438, 7.931, 23.452], [0.53, 9.632, 17.744], [0.374, 7.932, 21.927], [5.625, 7.93, 21.932], [3.038, 6.18, 23.027], [3.037, 2.682, 23.03], [4.187, 7.93, 23.456], [6.971, 9.528, 19.34], [3.038, 9.679, 23.029], [7.03, 2.681, 21.449], [6.994, 0.931, 23.402], [4.476, 7.8, 18.0], [6.719, 7.309, 13.549], [2.26, 0.235, 12.884], [9.502, 0.869, 17.016], [9.207, 10.375, 13.81], [7.403, 6.083, 15.138], [3.014, 3.202, 12.824], [6.278, 1.672, 16.168], [5.986, 0.413, 14.336], [3.268, 0.846, 12.11], [10.452, 0.224, 14.196], [1.738, 1.745, 15.113], [8.936, 3.504, 16.175], [8.471, 9.894, 18.086], [5.485, 9.671, 17.917], [6.035, 8.854, 14.663], [1.814, 3.285, 12.07], [1.436, 6.308, 14.782], [3.252, 9.5, 15.718], [9.188, 8.055, 16.098], [5.791, 6.332, 17.776]]}, "run_times": ["melt and quench of 2 cells with the learned potential PET-MAD, 64 runs (164 atoms): 2,165 to 8,249 s each on 4 vCPUs (AMD EPYC, Intel Xeon).", "r²SCAN relaxation, 128 runs (164 atoms): 113 to 926 s each on 16 vCPUs (AMD EPYC, Intel Xeon).", "HSE06 single point, 4 runs (164 atoms): 850 to 1,168 s each on 16 vCPUs (Intel Xeon)."]}